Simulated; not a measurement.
{"material": "P4mm BaTiO₃(110), distorted by relaxation, on Pnma NiSi(001)", "what": "A dielectric film's permittivity, and the inverse capacitance of its ideal interface, calculated in r²SCAN+rVV10", "check_against_measurements": "The interface capacitance from this method failed its check against measurements, so it is only an ideal, abrupt interface's and shouldn't be taken for a real device's. On six measured capacitors it did worse than guessing, being about 60 m²/F too low for two of amorphous Al₂O₃, for which sapphire stood in, and from 7 too low to 9 too high for the others. The permittivities were far better than guessing, but also missed the bars that were set beforehand: the static one through a few crystals with soft modes, and the electronic one narrowly.", "cell": {"method": "Both lattices are from r²SCAN+rVV10 in VASP, and the electrode is strained to fit the film. This is the pair's smallest fit, whose faces needn't be those that would grow. The learned potential PET-MAD, with D3's dispersion, relaxed 32 placings and chose the endings and how the two lie. r²SCAN+rVV10 in our DFT code then relaxed the stack to 0.01 eV/Å, within any symmetry that it nearly had, and with the electrode's last 3 Å held where that potential left it. The DFT runs have no spin. It wasn't searched for unstable modes, and nothing tests whether the two would react.", "film": {"bulk_lattice_lengths_A": [3.976, 3.976, 4.038], "atoms": 120, "thickness_between_outer_atoms_A": 22.2, "plane_at_the_interface_before_relaxing": "3 O"}, "electrode": {"bulk_lattice_lengths_A": [5.109, 3.329, 5.567], "atoms": 80, "thickness_between_outer_atoms_A": 12.4, "plane_at_the_interface_before_relaxing": "4 Si", "strain_in_the_plane": "+4.1% and −3.8%"}, "shortest_distance_across": "1.65 Å, from the electrode's Si to the film's O"}, "warnings": ["Some of these results are doubtful; see the notes after them."], "with_frozen_ions": {"method": "r²SCAN+rVV10, with electrons and then holes drawn in by a charged sheet over the film. The ions are frozen.", "program": "our DFT code", "no_value": "The gate changed the filling of the film's own levels by more than our limit, which is 2% of the added carriers, with both electrons and holes. That says nothing of a real stack's leakage, since this functional's gaps are too narrow and the levels may belong to the film's cut faces."}, "bulk_crystal": {"method": "The dielectric response of the film's bulk crystal in r²SCAN+rVV10, along the film's normal, at 0 K and in a fixed cell", "program": "our DFT code", "known_error": "Against measurements, the electronic value was 5% too high on average (41 crystals). The static one was a median of 5% off (43), but up to 60% too high where a mode is soft, and over three times too high in rutile.", "why_null": "The crystal has an unstable mode at 0 K, and so no static permittivity.", "pressure_at_this_lattice_GPa": 0.0, "static_permittivity": null, "electronic_permittivity": 5.81}, "structure": {"about": "As relaxed above. The first 120 atoms are the film's.", "cell_in_the_plane_A": [[4.038, 5.623], [-8.076, 5.623]], "symbols": "O Ba Ti O O O Ba Ti O O O Ba Ti O O O Ba Ti O O O Ba Ti O O O Ba Ti O O O Ba Ti O O O Ba Ti O O O Ba Ti O O O Ba Ti O O O Ba Ti O O O Ba Ti O O O Ba Ti O O O Ba Ti O O O Ba Ti O O O Ba Ti O O O Ba Ti O O O Ba Ti O O O Ba Ti O O O Ba Ti O O O Ba Ti O O O Ba Ti O O O Ba Ti O O O Ba Ti O O Si Ni Ni Si Si Ni Ni Si Si Ni Ni Si Si Ni Ni Si Si Ni Ni Si Si Ni Ni Si Si Ni Ni Si Si Ni Ni Si Si Ni Ni Si Si Ni Ni Si Si Ni Ni Si Si Ni Ni Si Si Ni Ni Si Si Ni Ni Si Si Ni Ni Si Si Ni Ni Si Si Ni Ni Si Si Ni Ni Si Si Ni Ni Si Si Ni Ni Si", "positions_A": "-2.04 9.80 42.03; -4.04 8.43 41.00; -2.00 5.39 40.78; -0.04 5.73 40.85; -2.06 7.17 39.55; -6.08 4.28 39.36; -4.02 5.59 38.03; -1.94 8.32 38.07; -0.07 8.44 38.07; -2.05 9.85 36.60; -2.05 7.02 36.69; -4.02 8.39 35.24; -1.95 5.52 35.23; -0.07 5.62 35.22; -2.06 7.05 33.81; -2.05 9.84 33.81; -4.02 5.60 32.42; -1.95 8.38 32.44; -0.08 8.43 32.41; -2.06 9.85 30.97; -2.05 7.02 31.00; -4.03 8.42 29.61; -1.96 5.59 29.65; -0.08 5.63 29.58; -2.06 7.06 28.16; -2.06 9.85 28.15; -4.04 5.62 26.79; -1.96 8.41 26.85; -0.09 8.45 26.77; -2.06 9.88 25.29; -2.07 7.04 25.36; -4.02 8.47 24.02; -1.97 5.63 24.03; -0.11 5.66 23.93; -2.07 7.12 22.58; -6.15 4.44 22.41; -3.98 5.69 20.94; -1.96 8.35 21.25; -4.15 3.02 21.22; -2.04 7.25 19.86; 1.99 4.18 42.03; 0.00 2.81 41.00; -6.04 5.39 40.78; -4.08 5.73 40.85; -6.10 7.17 39.55; 1.99 4.28 39.36; -4.02 11.22 38.03; -5.98 8.32 38.07; -4.11 8.44 38.07; 1.98 4.22 36.59; -6.09 7.02 36.69; 0.02 2.77 35.24; -5.99 5.53 35.23; -4.11 5.62 35.22; -6.09 7.04 33.81; 1.99 4.22 33.82; -8.06 5.60 32.42; -5.99 8.37 32.44; -4.11 8.43 32.41; 1.98 4.23 30.97; -6.09 7.02 31.00; 0.02 2.80 29.61; -5.99 5.59 29.64; -4.12 5.63 29.58; -6.10 7.06 28.16; 1.98 4.24 28.17; -8.06 5.62 26.79; -6.00 8.38 26.81; -4.12 8.46 26.77; 1.97 4.26 25.29; -6.11 7.07 25.37; -0.01 2.85 24.01; -5.98 5.59 23.95; -4.13 5.67 23.91; -6.11 7.17 22.60; 1.92 4.38 22.40; -0.06 0.11 21.04; -5.97 8.43 21.35; -4.14 8.60 21.22; -6.05 7.13 19.90; -2.04 4.18 42.03; 0.00 8.43 41.00; 2.04 5.39 40.78; -0.05 0.10 40.85; -2.06 1.54 39.55; -2.05 4.28 39.36; 0.01 5.59 38.03; -1.94 2.70 38.07; -0.07 2.81 38.07; -2.05 4.22 36.60; 1.99 7.02 36.69; -4.02 2.77 35.24; 2.09 5.53 35.23; 3.96 5.62 35.22; 1.98 7.04 33.81; -2.05 4.22 33.82; 0.02 5.59 32.42; -1.95 2.74 32.43; -0.07 2.81 32.41; -2.06 4.23 30.98; 1.99 7.03 31.00; -4.02 2.80 29.62; 2.09 5.57 29.62; 3.96 5.63 29.58; 1.98 7.06 28.16; -2.06 4.22 28.16; 0.01 5.62 26.80; -1.96 2.80 26.85; -0.09 2.83 26.77; -2.07 4.25 25.31; 1.96 7.05 25.34; -4.04 2.84 23.99; 2.08 5.65 24.03; 3.92 5.68 23.91; -2.09 1.50 22.54; -2.09 4.34 22.44; -0.07 5.66 21.10; -1.99 2.81 21.28; -0.13 2.89 21.14; 1.71 7.14 19.83; -1.41 8.74 6.00; -5.61 5.34 6.27; 0.42 1.13 6.91; -3.42 10.14 7.31; -5.00 4.92 8.45; -0.73 8.27 8.91; -2.75 9.69 9.60; -7.05 6.34 10.12; -1.41 8.75 11.13; -5.71 5.40 11.69; 0.35 1.19 12.34; -3.44 10.15 12.88; -5.02 4.92 13.92; -0.77 8.25 14.47; -2.78 9.67 15.13; -6.96 6.31 15.50; -1.50 8.73 16.73; -5.55 5.53 17.18; 0.31 1.04 17.55; -3.37 10.07 17.73; 2.63 5.93 6.00; -1.57 2.52 6.27; -3.61 3.95 6.91; 0.62 7.33 7.31; -0.96 2.11 8.45; 3.31 5.46 8.91; 1.28 6.88 9.59; -3.01 3.53 10.12; 2.63 5.94 11.13; -1.67 2.60 11.69; -3.68 4.00 12.35; 0.57 7.34 12.85; -0.99 2.14 13.91; 3.28 5.46 14.39; 1.24 6.86 15.01; -2.99 3.52 15.54; 2.46 5.93 16.62; -1.57 2.62 16.96; -3.67 3.79 17.71; 1.01 7.24 18.33; -3.43 5.93 6.00; -3.59 8.15 6.27; 2.44 3.95 6.91; -5.44 7.33 7.31; -2.98 7.73 8.45; -2.75 5.46 8.91; -4.78 6.87 9.59; -5.03 9.16 10.11; -3.44 5.93 11.14; -3.68 8.23 11.68; 2.37 3.99 12.31; -5.44 7.34 12.88; -3.01 7.75 13.89; -2.71 5.49 14.46; -4.73 6.85 15.07; -5.02 9.12 15.60; -3.30 5.85 16.76; -3.83 7.98 17.22; 2.48 4.03 17.77; -5.80 7.49 18.32; 0.61 3.12 6.00; 0.45 5.34 6.27; -1.60 6.76 6.91; -1.40 4.52 7.31; 1.06 4.92 8.45; 1.29 2.65 8.91; -0.74 4.06 9.59; -1.00 6.35 10.11; 0.60 3.12 11.13; 0.35 5.41 11.64; -1.67 6.81 12.33; -1.40 4.54 12.88; 1.02 4.94 13.84; 1.29 2.66 14.42; -0.69 4.08 15.07; -0.96 6.33 15.76; 0.63 3.14 16.75; 0.31 5.31 17.33; -1.51 6.87 17.99; -1.60 4.48 18.36"}, "notes_on_the_results": {"warnings": ["In the film's middle, bonds have changed by 0.05 Å rms and the spacing by +0.2%. So it is no longer quite the named crystal."]}, "run_times": ["structure search with the learned potential PET-MAD and D3 (200 atoms): 342 s on 16 vCPUs (AMD EPYC).", "r²SCAN+rVV10 relaxation of the stack in our DFT code (200 atoms): 1,356 s on 32 vCPUs (AMD EPYC).", "r²SCAN+rVV10 gating of the stack with frozen ions in our DFT code, 2 runs (200 atoms): 879 to 947 s each on 32 vCPUs (AMD EPYC).", "r²SCAN+rVV10 dielectric response of the bulk crystal in our DFT code (5 atoms): 34 s on 16 vCPUs (AMD EPYC)."]}